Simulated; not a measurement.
{"material": "amorphous Zn₇₇In₁₃Si₁₀ oxide", "nominal_atomic_percent": {"In": 6.0, "O": 53.81, "Si": 4.62, "Zn": 35.57}, "how_its_cells_were_made": "The learned potential PET-MAD-S 1.6 cooled 6 melts of about 100 atoms (starting temperature 2500 to 2800 K) at 54 to 180 K/ps, with its pressure corrected to DFT's, to 45% of their starting temperature, and then to 300 K in a few ps. VASP, in r²SCAN+rVV10 without spin, then relaxed each glass's atoms and volume at 0 K. Springs kept the hot anions from pairing. So fast a quench leaves more disorder than a real glass has, and the composition may really crystallise or unmix.", "cell": "Number 4 of 6. One cell's values scatter about the glass's.", "atoms_in_the_cell": {"In": 6, "O": 55, "Si": 5, "Zn": 36}, "structure": {"method": "A learned potential's quench, last relaxed in r²SCAN+rVV10 by our DFT code.", "cubic_cell_side_angstrom": 10.781, "positions_angstrom": {"In": [[7.91, 5.49, 10.62], [5.01, 6.89, 2.22], [10.2, 3.62, 8.67], [3.03, 8.22, 5.11], [9.05, 2.8, 5.4], [0.18, 4.12, 0.94]], "O": [[10.17, 10.76, 10.47], [9.41, 7.15, 7.32], [0.55, 5.83, 4.78], [2.86, 3.86, 5.9], [2.63, 10.29, 4.64], [5.82, 5.58, 10.69], [8.6, 9.99, 2.47], [3.75, 0.24, 1.53], [4.96, 1.5, 6.03], [8.02, 10.51, 8.96], [4.37, 9.25, 6.59], [7.31, 9.67, 5.73], [10.54, 9.82, 8.14], [8.39, 7.55, 0.06], [0.94, 3.05, 9.96], [2.54, 5.06, 0.29], [4.31, 3.24, 1.04], [3.75, 6.13, 8.5], [10.27, 9.95, 5.29], [10.39, 3.83, 6.63], [8.02, 1.69, 4.0], [3.6, 3.15, 8.84], [7.56, 2.28, 6.87], [9.98, 5.2, 10.21], [5.45, 0.03, 8.38], [3.87, 8.78, 9.15], [1.64, 7.93, 6.67], [5.67, 0.54, 3.29], [6.32, 2.63, 9.22], [1.9, 3.27, 2.16], [3.67, 6.29, 5.53], [2.33, 0.12, 10.06], [5.88, 4.31, 7.18], [4.6, 8.43, 3.65], [8.16, 4.36, 8.57], [0.71, 5.97, 2.01], [8.5, 4.8, 4.9], [6.93, 7.21, 2.9], [8.3, 4.59, 1.69], [6.96, 1.57, 1.0], [0.73, 0.26, 2.37], [1.12, 7.74, 9.96], [1.95, 1.23, 7.15], [1.03, 5.5, 8.07], [3.66, 5.3, 2.65], [6.48, 6.85, 5.92], [9.61, 7.22, 3.33], [1.42, 8.01, 3.53], [10.0, 2.45, 1.81], [3.76, 7.73, 0.81], [5.67, 3.89, 4.16], [6.25, 8.23, 8.35], [6.08, 9.8, 0.28], [9.9, 1.51, 8.16], [0.13, 1.85, 4.94]], "Si": [[7.0, 3.38, 7.96], [9.59, 0.13, 8.96], [4.99, 9.29, 8.09], [0.39, 6.74, 3.43], [3.12, 4.2, 1.56]], "Zn": [[8.25, 5.73, 3.21], [5.02, 3.83, 10.07], [0.84, 9.88, 3.88], [9.75, 0.47, 1.48], [1.95, 6.93, 0.78], [7.36, 8.86, 9.94], [6.56, 0.8, 9.93], [2.38, 7.55, 8.39], [4.26, 3.02, 7.03], [10.5, 6.7, 9.03], [0.97, 9.63, 9.79], [8.06, 2.72, 2.13], [1.97, 0.68, 1.04], [4.97, 6.27, 7.04], [1.91, 5.7, 6.3], [1.31, 2.87, 6.08], [10.6, 8.53, 6.58], [6.28, 8.33, 4.62], [4.67, 6.95, 9.97], [8.56, 10.5, 4.41], [7.68, 8.02, 6.96], [6.54, 0.47, 6.77], [6.63, 5.0, 5.35], [2.22, 1.75, 9.05], [8.55, 8.1, 1.91], [3.92, 4.62, 4.48], [3.44, 0.33, 6.22], [6.03, 2.03, 4.45], [4.03, 10.31, 3.3], [9.83, 5.67, 6.08], [0.64, 2.09, 3.15], [4.07, 9.7, 0.14], [2.39, 4.63, 9.13], [0.25, 0.47, 6.59], [6.83, 10.54, 1.91], [5.1, 1.67, 1.71]]}}, "density": {"method": "The volume that VASP's r²SCAN+rVV10 gave after the learned potential's quench.", "known_error": "It was 4% from the measured density (root mean square) in 45 oxide glasses and dense films.", "g_per_cm3": 5.38}, "thermal_conductivity": {"method": "Calculated by the harmonic theory of Allen and Feldman, in r²SCAN+rVV10 without spin, by our plane-wave PAW DFT code. That relaxed the cell's atoms again at its volume, to 0.003 eV/Å, and found its force constants by perturbation theory, at 500 eV and Γ. They were interpolated to 4×4×4 wavevectors, with the long-ranged forces of the Born charges. A mode's diffusivity sums its couplings to the others by the heat flux, and we gave that sum's delta function a Gaussian's standard deviation of 0.98 meV, which is four spacings of the lower half of the modes. The modes have Bose–Einstein statistics, and the structure is frozen at every temperature. Anharmonicity, the long free paths of sound waves, any electrons' heat and a film's interfaces are left out.", "known_error": "It usually reads low, and it failed its check on films. For about 55 bulk oxide glasses at room temperature, it gave a median 0.8 of the measured value, and 0.65 to 1.1 for eight in ten. About a quarter of those were measured as diffusivities, which we multiplied by our own heat capacities. For 19 oxide and nitride films the median was 0.8 too, but that range was 0.5 to 1.6, and it predicted the changes between one laboratory's films no better than assuming none. In–Zn and In–Ga–Zn oxides read 0.45 to 0.75, and no oxide of Hf or Zr could be checked. Other temperatures are nearly unchecked, and the cold values can be much lower still, as Si₃N₄'s was at 100 K.", "at_300_k_w_per_m_k": 0.725, "along_x_y_and_z_at_300_k_w_per_m_k": [0.75, 0.709, 0.715], "by_temperature_w_per_m_k": {"100 K": 0.445, "150 K": 0.562, "200 K": 0.638, "250 K": 0.69, "300 K": 0.725, "400 K": 0.768, "500 K": 0.791, "600 K": 0.805}}, "dielectric_response": {"method": "Perturbation theory in r²SCAN+rVV10 by our DFT code, on a shifted 2×2×2 mesh, with the ions' part from the harmonic modes at Γ. One soft mode can dominate that part in a cell.", "known_error": "These weren't themselves checked against measurements. In 356 oxide cells both constants were a median 2% above those of a method in VASP, whose static constant erred by about 25% against measured oxides. That one was 1.6 to 1.8 times too high for five of nine films with much La or Zr, and only 0.4 to 0.6 of the four highest measured constants, those of Nb₂O₅, SrTa₂O₆, LaLuO₃ and a bismuth borate.", "electronic_dielectric_constant": 3.94, "static_dielectric_constant": 15.6, "mean_born_charges_e": {"In": 3.15, "O": -2.0, "Si": 3.18, "Zn": 2.09}}, "notes_on_the_results": {"remarks": ["1 of the 6 melts showed Bragg peaks at first, and ended amorphous only when cooled again, faster."]}, "run_times": ["r²SCAN+rVV10 relaxation, perturbation theory with a field and Allen–Feldman sums in our DFT code (102 atoms): 562 s on 16 vCPUs (AMD EPYC)."]}